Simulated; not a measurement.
{"formula": "C12H12CuN10O6", "space_group": "P-1", "property": "relaxed structure and formation energy", "method": {"name": "r²SCAN+rVV10", "program": "dft", "known_error": "On molecular and organic crystals with hydrogen in our tests, none with a Hubbard U, it put 14 formation energies 0.1 eV per atom below their measured enthalpies, and made volumes 5% too small, on average. Its competing phases and elements may have used any of our builds. Put on one zero, their energies agreed within 0.13 meV per atom in nine of ten, but about one magnetic run in fifty ended in another state."}, "notes": ["The hull is built from a list of measured and predicted phases of these elements, in the same method. Most of those were relaxed by a learned potential and then loosely by DFT, which in a few left the potential's cell as it was.", "In our tests the cohesive energies of 22 transition metals missed by 0.4 eV per atom on average, and a compound carries its elements' errors in proportion.", "The formation energy leaves out zero-point energy, which matters with so much hydrogen.", "The cohesive energy is relative to free atoms, and not to free molecules.", "An organic compound can lie far above the hull and still keep, since its bonds change only over high barriers.", "The groups are judged by their atoms' distances, and leave out bonds to metals.", "A label such as C1 counts that element's sites, in the structure's order.", "The formation energy is relative to fcc Cu, graphite, O₂ molecules, N₂ molecules and H₂ molecules.", "Our list of phases has no other structure of this formula, so none was compared.", "r²SCAN binds monovalent Cu in oxides too weakly against divalent Cu and the metal, by about 0.1 eV for each Cu atom in our test against measurement. So it makes Cu₂O unstable against CuO and Cu, though the real one is stable.", "Without a U, the gap in r²SCAN+rVV10 of a compound with moments on an open d shell can be several times too narrow.", "r²SCAN+rVV10 can choose the wrong magnetic order, or give one to a crystal that really has none."], "caution": "Some of these results are doubtful; see the notes after them.", "structure": {"cell": {"a": 7.113, "b": 7.863, "c": 7.891, "alpha": 85.44, "beta": 68.88, "gamma": 76.95}, "sites": [["Cu", "1a", 0, 0, 0], ["C", "2i", 0.0535, 0.2553, 0.4967], ["C", "2i", 0.1138, 0.6817, 0.5581], ["C", "2i", 0.1254, 0.7581, 0.7055], ["C", "2i", 0.1891, 0.0515, 0.2527], ["C", "2i", 0.2079, 0.1189, 0.401], ["C", "2i", 0.3128, 0.6991, 0.758], ["O", "2i", 0.1456, 0.3515, 0.8815], ["O", "2i", 0.2573, 0.0727, 0.8184], ["O", "2i", 0.4522, 0.2545, 0.6869], ["N", "2i", 0.0249, 0.1106, 0.2023], ["N", "2i", 0.2683, 0.7384, 0.9502], ["N", "2i", 0.2759, 0.612, 0.0508], ["N", "2i", 0.2804, 0.5078, 0.1577], ["N", "2i", 0.2841, 0.2313, 0.7969], ["H", "2i", 0.0621, 0.3143, 0.6124], ["H", "2i", 0.2371, 0.5755, 0.4867], ["H", "2i", 0.3063, 0.9464, 0.1719], ["H", "2i", 0.3404, 0.0627, 0.4392], ["H", "2i", 0.374, 0.5602, 0.7296], ["H", "2i", 0.4298, 0.7709, 0.6769]], "relaxed_in": "r²SCAN+rVV10", "before_relaxation": {"source": "a measured one from the Crystallography Open Database", "space_group": "P-1", "cell": {"a": 7.224, "b": 8.047, "c": 8.093, "alpha": 84.61, "beta": 67.88, "gamma": 76.59}, "sites": [["Cu", "1a", 0, 0, 0], ["C", "2i", 0.0589, 0.2508, 0.4799], ["C", "2i", 0.1083, 0.6874, 0.5699], ["C", "2i", 0.1221, 0.7622, 0.7116], ["C", "2i", 0.1893, 0.0497, 0.2447], ["C", "2i", 0.2105, 0.1166, 0.3861], ["C", "2i", 0.3084, 0.7018, 0.7608], ["O", "2i", 0.1488, 0.3476, 0.8829], ["O", "2i", 0.2463, 0.0791, 0.8113], ["O", "2i", 0.4452, 0.2542, 0.6852], ["N", "2i", 0.0255, 0.1079, 0.1973], ["N", "2i", 0.2661, 0.7471, 0.9469], ["N", "2i", 0.2717, 0.6236, 0.0504], ["N", "2i", 0.2763, 0.5237, 0.1568], ["N", "2i", 0.2813, 0.2312, 0.7956], ["H", "2i", 0.0696, 0.2999, 0.5773], ["H", "2i", 0.2127, 0.5947, 0.5077], ["H", "2i", 0.2941, 0.9593, 0.1783], ["H", "2i", 0.3261, 0.0717, 0.4182], ["H", "2i", 0.3535, 0.5763, 0.747], ["H", "2i", 0.4208, 0.7541, 0.6783]]}}, "values": {"formation_energy_eV_per_atom": -0.016, "energy_above_hull_meV_per_atom": 492, "cohesive_energy_eV_per_atom": 4.64, "band_gap_eV": 1.67, "gap_is_direct": false, "least_direct_gap_eV": 1.69, "density_g_per_cm3": 1.89, "volume_Å3_per_atom": 9.78, "magnetic_order": "ferromagnetic", "kind_of_order_is_decided_in_this_method": false, "net_moment_μB_per_formula_unit": 1.0, "covalent_groups_of_non_metals_per_formula_unit": {"C6H6N4": 2, "NO3": 2}, "dimensions_of_bonding": 0, "is_polar": false, "nearest_neighbours_Å": {"C–H": 1.08, "N–N": 1.13, "O–N": 1.23, "C–N": 1.34, "Cu–N": 1.96}, "neighbours": {"Cu": "4 N (2 at 1.96 and 2 at 2.42 Å) and 2 O at 2.04 Å [CuN₄O₂ octahedron, uneven bonds, angles 75 to 105°]", "C1, C2 and C5": "1 H at 1.08 Å and 2 C at 1.38 to 1.39 Å (C–C–C 118 to 119°)", "C3": "1 N at 1.34 Å and 2 C at 1.39 and 1.50 Å", "C4": "1 H at 1.08 Å, 1 N at 1.34 Å and 1 C at 1.38 Å (N–C–C 122°)", "C6": "2 H at 1.09 Å (109° apart), 1 N at 1.48 Å and 1 C at 1.50 Å (N–C–C 112°)", "O1 and O3": "1 N at 1.23 to 1.24 Å", "O2": "1 N at 1.29 Å and 1 Cu at 2.04 Å (N–O–Cu 124°)", "N1": "2 C at 1.34 Å (120° apart) and 1 Cu at 1.96 Å", "N2": "1 N at 1.23 Å, 1 C at 1.48 Å (N–N–C 116°) and 1 Cu at 2.42 Å", "N3": "2 N at 1.13 and 1.23 Å (173° apart)", "N4": "1 N at 1.13 Å", "N5": "3 O (1 at 1.23, 1 at 1.24 and 1 at 1.29 Å)", "H1, H2, H3, H4, H5 and H6": "1 C at 1.08 to 1.09 Å"}, "lowest_mixture_of_other_formulas": [{"formula": "NH4HCO3", "space_group": "Pccn", "share_of_atoms": 0.366, "formation_energy_eV_per_atom": -0.965, "structure_is_from": "the Materials Project"}, {"formula": "C", "share_of_atoms": 0.238}, {"formula": "NH4CH2O2N", "space_group": "Ibam", "share_of_atoms": 0.201, "formation_energy_eV_per_atom": -0.731, "structure_is_from": "the Materials Project"}, {"formula": "N2", "space_group": "P4_2/mnm", "share_of_atoms": 0.171, "formation_energy_eV_per_atom": -0.047, "structure_is_from": "the Materials Project"}, {"formula": "Cu", "share_of_atoms": 0.024}], "energy_above_that_mixture_meV_per_atom": 492}, "measured": ["Measured at 173 K: a = 7.224 Å, b = 8.047 Å, c = 8.093 Å, α = 84.61°, β = 67.88° and γ = 76.59° (Brotherton et al., Dalton transactions, 2011; COD 7015532). The relaxed volume is 5.4% smaller. In the measured cell, the relaxed fractional coordinates put every atom but H within 0.14 Å of its measured place, and every H within 0.30 Å. A measured place of H is often rough, above all where it was found with X-rays, which hardly see H and put it too near the atom that it is bonded to.", "Measured: volume 10.34 Å³/atom (173 K, diffraction)."], "notes_on_the_results": {"notes": ["DFT reaches this structure both by itself and after a learned potential has taken the relaxation's first steps. No distortion of lower symmetry was looked for, except any that an order of spins or orbitals brings, so the crystal may be unstable against one.", "Another state ties with parallel spins, which are shown by convention.", "Its volume ends 5% smaller than in the measured structure from which it began. The calculation leaves out thermal and zero-point expansion.", "The strongest bonds, judged by their lengths, form separate CuC₁₂O₆N₁₀H₁₂ groups, and the shortest contact between those is H–H at 2.22 Å. Between atoms other than H it is N–N at 2.95 Å.", "The magnetic order is undecided, since the lowest states are too close to rank with confidence. The spins lie 7.1 Å or more apart and hardly couple, so they would be paramagnetic at all but the lowest temperatures.", "The band gap runs from the top of the valence bands at Γ in the majority spin to the bottom of the conduction bands at the zone-boundary point k = (0.5, 0, 0.5) in the other. The least direct gap within one spin lies at a point near k = (0.37, 0.39, −0.33). Here k is in the reciprocal axes of the conventional cell."]}, "run_times": {"relaxation_and_ground_state": ["The learned potential PET-MAD, first guess at the structure, which DFT may not use (41 atoms): 26 s on 4 vCPUs (AMD EPYC).", "r²SCAN+rVV10 single point, 16 runs: from 4 s (41 atoms, 3×3×3 k-mesh, light settings) to 16 s (82 atoms, 12 k-points, spin-polarised, light settings) on 16 vCPUs (AMD EPYC), summing to 3.0 min.", "r²SCAN+rVV10 relaxation, 4 runs (spin-polarised): from 35 s (41 atoms, 3×3×3 k-mesh, 14 steps) to 52 s (82 atoms, 60 k-points, 2 steps) on 16 vCPUs (AMD EPYC), summing to 2.9 min.", "r²SCAN+rVV10 single point with band energies, 2 runs (41 atoms, 120 k-points, spin-polarised): 65 s (bands at 127 k-points) and 70 s (bands at 61 k-points) on 16 vCPUs (AMD EPYC).", "Together these used 2.2 vCPU-hours."]}}